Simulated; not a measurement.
{"series": "Core levels after adsorption of Cl on Ru(0001)", "what_changes": "how the surface is ended", "about": "These values are gathered from the members' own records, and the series may have further members that aren't given here. A pair of members is compared in the methods that have both. The methods disagree on it if two put it in opposite orders, each by more than any stated margin, and it's otherwise too close to tell if one is within that margin. Signs are counted likewise. A percentage is null where the mean size is within the margin. Agreement between methods doesn't show that they're right.", "quantities": [{"quantity": "Cl 2p3/2 binding energy from the Fermi level, in eV", "methods_and_checks": ["Plane-wave PAW DFT in VASP 6.6.1, as the difference of total energies with and without a core hole, corrected on a surface for the hole's periodic images. Each functional takes the same structure, which r²SCAN+rVV10 in our DFT code relaxed, mostly from a learned potential's proposal. Each element's binding energies are tied to one measured line, so the functionals' agreement on their size shows little, and it's their changes between members that test them. The runs have a frozen core, and on our test molecules r²SCAN's 2p shifts of Al, Si, P and S were on average 6 to 7% larger than all-electron PySCF's, by up to 0.6 eV, and some metals' were off by as large a share or more. A small shift whose initial- and final-state parts nearly cancel can be off by a larger one. A member with unlike atoms of an element gives the sort that its note names. Unless the quantity names an element, that atom can be of another element from one member to the next, as the one that binds comes first. Outside metals each face has its own zero, its vacuum level, so a change of binding energy between faces includes that of their potentials, and spectra wouldn't show it as it stands. Members can differ in their site and coverage, and their own records have the known errors."], "members": [{"member": "bare Ru(0001)", "note": "2p3/2 of Cl, bonded to 3 Ru of the surface", "r²SCAN": 198.85, "RPBE": 198.93, "PBEsol": 198.98}, {"member": "Ru(0001), with a full layer of H in fcc hollows", "note": "2p3/2 of Cl, bonded to 3 Ru of the surface", "r²SCAN": 198.38, "RPBE": 198.46, "PBEsol": 198.55}, {"member": "Ru(0001), with a quarter layer of O in hcp hollows (2×2)", "note": "2p3/2 of Cl, bonded to 3 Ru of the surface", "r²SCAN": 198.69, "RPBE": 198.77, "PBEsol": 198.81}], "agreement": {"margin": 0.1, "all methods": {"on_each_member's_sign": {"agree": 3, "disagree": 0}, "on_each_pair's_order": {"agree": 3, "disagree": 0}}, "RPBE against r²SCAN": {"on_each_member's_sign": {"agree": 3, "disagree": 0}, "on_each_pair's_order": {"agree": 3, "disagree": 0}, "mean_difference": 0.08, "mean_absolute_difference_as_percent_of_the_mean_size": 0.0, "mean_absolute_difference_in_changes_between_members_as_percent_of_their_mean_size": 0.0}, "PBEsol against r²SCAN": {"on_each_member's_sign": {"agree": 3, "disagree": 0}, "on_each_pair's_order": {"agree": 3, "disagree": 0}, "mean_difference": 0.14, "mean_absolute_difference_as_percent_of_the_mean_size": 0.1, "mean_absolute_difference_in_changes_between_members_as_percent_of_their_mean_size": 10.6}}}, {"quantity": "shift from the substrate's own line, of a surface atom that the species has changed, in eV", "methods_and_checks": ["Plane-wave PAW DFT in VASP 6.6.1, as the difference of total energies with and without a core hole, corrected on a surface for the hole's periodic images. Each functional takes the same structure, which r²SCAN+rVV10 in our DFT code relaxed, mostly from a learned potential's proposal. Each element's binding energies are tied to one measured line, so the functionals' agreement on their size shows little, and it's their changes between members that test them. The runs have a frozen core, and on our test molecules r²SCAN's 2p shifts of Al, Si, P and S were on average 6 to 7% larger than all-electron PySCF's, by up to 0.6 eV, and some metals' were off by as large a share or more. A small shift whose initial- and final-state parts nearly cancel can be off by a larger one. A member with unlike atoms of an element gives the sort that its note names. Unless the quantity names an element, that atom can be of another element from one member to the next, as the one that binds comes first. Outside metals each face has its own zero, its vacuum level, so a change of binding energy between faces includes that of their potentials, and spectra wouldn't show it as it stands. Members can differ in their site and coverage, and their own records have the known errors."], "members": [{"member": "bare Ru(0001)", "note": "3d5/2 of surface Ru bonded to 9 Ru, and to Cl of the species", "r²SCAN": -0.27, "RPBE": -0.25, "PBEsol": -0.23}, {"member": "Ru(0001), with a full layer of H in fcc hollows", "note": "3d5/2 of surface Ru bonded to 3 H and 9 Ru, and to Cl of the species", "r²SCAN": -0.19, "RPBE": -0.17, "PBEsol": -0.18}, {"member": "Ru(0001), with a quarter layer of O in hcp hollows (2×2)", "note": "3d5/2 of surface Ru bonded to O and 9 Ru, and to Cl of the species", "r²SCAN": 0.22, "RPBE": 0.2, "PBEsol": 0.21}], "agreement": {"margin": 0.1, "all methods": {"on_each_member's_sign": {"agree": 3, "disagree": 0}, "on_each_pair's_order": {"agree": 2, "disagree": 0, "too_close_to_tell": 1}}, "RPBE against r²SCAN": {"on_each_member's_sign": {"agree": 3, "disagree": 0}, "on_each_pair's_order": {"agree": 2, "disagree": 0, "too_close_to_tell": 1}, "mean_difference": 0.00667, "mean_absolute_difference_as_percent_of_the_mean_size": 8.8, "mean_absolute_difference_in_changes_between_members_as_percent_of_their_mean_size": 8.2}, "PBEsol against r²SCAN": {"on_each_member's_sign": {"agree": 3, "disagree": 0}, "on_each_pair's_order": {"agree": 2, "disagree": 0, "too_close_to_tell": 1}, "mean_difference": 0.0133, "mean_absolute_difference_as_percent_of_the_mean_size": 8.8, "mean_absolute_difference_in_changes_between_members_as_percent_of_their_mean_size": 10.2}}}]}